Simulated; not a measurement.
{"formula": "Y4Ni3Ir", "space_group": "Pmm2", "property": "Mössbauer parameters", "of": {"nucleus": "193Ir"}, "method": {"name": "r²SCAN", "program": "dft", "known_error": "These runs use's own PAW data, which differ from the ground state's."}, "notes": ["Spin–orbit coupling is left out, which can move the gradients at and beside Ir. In our tests it moved some heavy elements' by next to nothing, and Bi's in Bi₂Se₃ by over half."], "structure": {"cell": {"a": 3.882, "b": 4.064, "c": 10.399}, "sites": [["Y", "1a", 0, 0, 0], ["Y", "1b", 0, 0.5, 0.2845], ["Y", "1c", 0.5, 0, 0.503], ["Y", "1d", 0.5, 0.5, 0.7844], ["Ni", "1a", 0, 0, 0.7062], ["Ni", "1b", 0, 0.5, 0.5769], ["Ni", "1c", 0.5, 0, 0.2202], ["Ir", "1d", 0.5, 0.5, 0.0696]], "relaxed_in": "r²SCAN", "starting_structure": "a calculated one from the Alexandria database"}, "values": {"sites": {"Ir": {"isomer_shift_mm_per_s": 2.4, "quadrupole_splitting_mm_per_s": 2.49, "Vzz_1e21_V_per_m2": 16.1, "asymmetry": 0.13, "Vzz_axis": "along a"}}}, "ground_state": {"method": "r²SCAN", "program": "dft", "energy_above_hull_meV_per_atom": 17, "magnetic_order": "none"}, "notes_on_the_results": {"notes": ["The parameters are for atoms at rest. Velocities are for the γ ray of 73 keV. The splitting has the sign of eQVzz, for the ground level's tabulated quadrupole moment Q of +751 mb (Stone, IAEA, INDC(NDS)-0833, 2021).", "By Löwdin's projections in the DFT code, Ir's d orbitals hold 8.24 electrons, and dxy + dx²−y² − (dxz + dyz)/2 − dz² is −0.05, with z along the axis of Vzz. These counts move charge from anions to cations, so they compare only between sites with like neighbours, and to about 0.03 electron. A positive imbalance makes Vzz more positive, but uneven p orbitals, which aren't counted, often outweigh it.", "The isomer shift is against Ir metal, from the density at the nucleus by a straight line that is fitted to the measured shifts of 7 sites. So few sites make the known error itself unsure, and five of them are complex ions, which we calculated in salts of our own choice."]}, "run_times": {"this_property": ["r²SCAN single point with electric field gradients (8 atoms, 2,400 k-points): 2.0 min on 4 vCPUs (Intel Xeon).", "r²SCAN single point with electric field gradients on a coarser k-mesh as a check (8 atoms, 1,170 k-points): 46 s on 4 vCPUs (Intel Xeon).", "r²SCAN single point (8 atoms, 528 k-points): 62 s on 4 vCPUs (AMD EPYC).", "Together these used 15 vCPU-minutes."]}}